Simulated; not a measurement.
{"formula": "K2UPuO6", "space_group": "Fm-3m", "property": "effective masses", "method": {"name": "r²SCAN without spin–orbit coupling or phonons, as the bare bands' conductivity masses, averaged over each edge's carriers at 300 K", "program": "The DFT code and BoltzTraP2 26.3.1"}, "notes": ["The distance to the next band is the least at one k-point, among the states within 0.1 eV of the edge.", "The masses are averaged over magnetic domains.", "A density-of-states mass is that of one band with both spins which would hold as many carriers.", "The moments are held in their order, which a real crystal may have lost at 300 K. Another order, even of nearly the same energy, can halve or double a heavy mass.", "Values are capped at 50 mₑ. A heavier mass is only rough, and the interpolation's noise can make it far too light.", "In reality an actinide's 5f bands are much changed by spin–orbit coupling and by correlation, which are left out, so the figures for any edge that is made of them are only a rough guide.", "The remaining notes are on the crystal's structure and ground state.", "A partly filled 5f shell has several states in r²SCAN, and a calculation can end in one that is up to 0.1 eV per atom above the lowest, with another gap and another ranking of the magnetic orders.", "r²SCAN puts the filled 5f levels of plutonium too high and the empty ones too low, so the real gap may be much wider than r²SCAN's, as it was by 1.5 to 2 eV in our tests of three dioxides.", "The ground state's two gaps alone don't show whether spin–orbit coupling has inverted the bands.", "With spin–orbit coupling a gap in r²SCAN is usually too narrow, unless the bands are inverted, so it needn't be nearer the real one than the gap without.", "r²SCAN can choose the wrong magnetic order, or give one to a crystal that really has none."], "caution": "Some of these results are doubtful; see the notes after them.", "structure": {"cell": {"a": 8.607}, "sites": [["K", "8c", 0.25, 0.25, 0.25], ["U", "4a", 0, 0, 0], ["Pu", "4b", 0.5, 0.5, 0.5], ["O", "24e", 0.2422, 0, 0]], "relaxed_in": "r²SCAN", "starting_structure": "a calculated one from the Alexandria database"}, "values": {"electron_mass_mₑ": "over 50", "electron_density_of_states_mass_mₑ": 17, "effective_density_of_conduction_states_at_300_K_per_cm3": 1.7e+21, "conduction_bottom_at": "Γ", "distance_to_the_next_conduction_band_of_its_spin_eV": 0.07, "distance_to_the_conduction_bottom_of_the_other_spin_eV": 0.03, "hole_mass_mₑ": 5.7, "hole_density_of_states_mass_mₑ": 5.8, "effective_density_of_valence_states_at_300_K_per_cm3": 3.5e+20, "valence_top_at": "X", "distance_to_the_next_valence_band_of_its_spin_eV": 0.1, "distance_to_the_valence_top_of_the_other_spin_eV": 1.37}, "ground_state": {"method": "r²SCAN", "program": "dft", "energy_above_hull_meV_per_atom": 41, "magnetic_order": "ferromagnetic"}, "notes_on_the_results": {"notes": ["Electrons, whose edge lies at Γ: 150 mₑ in all directions. Their density-of-states mass, that of one band with both spins which would hold as many carriers as all their valleys do, is 16.9 mₑ. At the edge's own wavevector, the next band of its spin lies 0.08 eV higher. Among the states within 0.1 eV of the edge, that vertical distance falls to about 0.07 eV. The other spin's edge lies about 0.03 eV higher.", "HSE06 puts the valence top at L, so the holes' masses may differ from these.", "The gap of these bands, 0.96 eV, is well under HSE06's, 2.88, so their edges may be other states than the real ones, or have other shapes.", "The remaining notes are on the crystal's structure and ground state.", "The ground state's moments on plutonium are the spins alone, without the orbital moments that spin–orbit coupling brings. The real moments on plutonium, and their order, may be quite different, or they may vanish.", "A distortion to a lower symmetry strains the crystal by up to 0.6% and shifts atoms by up to 0.02 Å, which is averaged out in the structure that is given."], "on_the_method": {"known_error": "We have no test on magnets or on bands as narrow as its electrons' and holes', whose masses depend strongly on the functional, and whose real carriers often hop as small polarons."}}, "run_times": {"this_property": ["r²SCAN single point with band energies, 4 runs (10 atoms, 6×6×6 k-mesh, spin-polarised): from 42 s (bands at 100 k-points) to 68 s (bands at 320 k-points) on 16 vCPUs (Intel Xeon), summing to 3.4 min.", "BoltzTraP2, band interpolation and Boltzmann transport (10 atoms, 8 bands, 358 irreducible k-points): 8 s on 4 vCPUs (AMD EPYC).", "Together these used 55 vCPU-minutes."]}}